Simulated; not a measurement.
{"formula": "TaO(PO4)", "space_group": "P4/n", "property": "phonon spectrum", "method": {"name": "harmonic phonons by finite displacements in r²SCAN", "program": "The DFT code for the forces and phonopy 4.13 for the interpolation, with our own scripts for the force constants and sums", "known_error": "In our tests of r²SCAN on insulators without moments, the highest optical frequency at Γ, without any longitudinal shift, was typically 1.3% from the measured one (91 crystals) and the entropy at 298 K 1.2% (62), with nine in ten within about 6 and 4%, but one soft polar mode was 30% too low."}, "notes": ["The force constants are from frozen waves at 7 distinct wavevectors, on a superlattice that is at least 15 Å across.", "The LO–TO splitting is from Born charges and ε∞ found by perturbation theory with r²SCAN.", "The optical frequencies at Γ are without the shift of the longitudinal modes.", "The sums over the modes are given whether or not the crystal survives to each temperature, and leave out anharmonicity and thermal expansion.", "An instability between the calculated wavevectors could be missed, as could a weak one to a uniform strain.", "The Debye temperature is that of a Debye spectrum with the same mean frequency, and can lie far from the usual one, which rests on the sound waves.", "The dispersion's lines are in the reciprocal axes of the conventional cell, and run from Γ up to the wave that doubles the primitive cell. A point with * is interpolated, which is least sure for the lowest branches, and can make a real mode imaginary. At ζ = 0 the longitudinal modes have their shift for that direction.", "The values leave out spin–orbit coupling.", "The remaining notes are on the crystal's structure and ground state.", "In a wide-gap oxide of Ti, V, Nb, Ta, Mo or W, the gap in r²SCAN is typically 0 to 15% below the measured edge of absorption, by our tests."], "caution": "The crystal's structure or ground state is in some doubt; see the notes after the results.", "structure": {"origin_choice": 2, "cell": {"a": 6.447, "c": 3.998}, "sites": [["Ta", "2c", 0.25, 0.25, 0.2677], ["P", "2a", 0.25, 0.75, 0], ["O", "2c", 0.25, 0.25, 0.7206], ["O", "8g", 0.0557, 0.738, 0.7821]], "relaxed_in": "r²SCAN", "starting_structure": "a calculated one from the Materials Project"}, "values": {"has_imaginary_modes": false, "highest_frequency_cm-1": 1251, "optical_frequencies_at_gamma_cm-1": [43, 88, 88, 122, 161, 212, 213, 213, 222, 222, 277, 277, 279, 280, 280, 359, 359, 377, 383, 383, 460, 464, 472, 571, 571, 589, 589, 612, 620, 670, 673, 1007, 1025, 1025, 1029, 1029, 1095, 1119, 1182], "highest_longitudinal_frequency_at_gamma_cm-1": 1238, "frequencies_at_zone_boundary_cm-1": {"Z": [56, 56, 104, 104, 116, 137, 137, 181, 181, 185, 210, 228, 268, 284, 284, 300, 300, 300, 365, 394, 394, 398, 405, 405, 415, 449, 562, 562, 577, 577, 662, 672, 877, 936, 1010, 1021, 1021, 1022, 1022, 1084, 1122, 1199], "X": [69, 69, 78, 78, 139, 139, 160, 160, 180, 180, 230, 230, 254, 254, 280, 280, 315, 315, 360, 360, 400, 400, 431, 431, 476, 476, 578, 578, 581, 581, 621, 621, 672, 672, 1011, 1011, 1026, 1026, 1103, 1103, 1225, 1225], "R": [98, 98, 105, 105, 145, 145, 173, 173, 201, 201, 237, 237, 246, 246, 296, 296, 313, 313, 381, 381, 383, 383, 424, 424, 426, 426, 566, 566, 569, 569, 671, 671, 883, 883, 1014, 1014, 1022, 1022, 1080, 1080, 1169, 1169], "M": [101, 101, 122, 122, 158, 158, 165, 165, 177, 177, 204, 204, 278, 278, 284, 284, 322, 322, 346, 346, 419, 419, 437, 437, 485, 485, 559, 559, 586, 586, 619, 619, 674, 674, 1001, 1001, 1031, 1031, 1097, 1097, 1251, 1251], "A": [102, 102, 118, 118, 169, 169, 196, 196, 199, 199, 231, 231, 256, 256, 276, 276, 338, 338, 357, 357, 405, 405, 408, 408, 441, 441, 551, 551, 579, 579, 675, 675, 875, 875, 1012, 1012, 1023, 1023, 1078, 1078, 1185, 1185]}, "dispersion_cm-1": {"(ζ, 0, 0)": {"ζ = 0": [0, 0, 0, 43, 88, 88, 122, 161, 212, 213, 213, 222, 230, 277, 279, 280, 280, 324, 359, 377, 383, 383, 452, 460, 464, 472, 571, 573, 589, 589, 612, 620, 670, 673, 1007, 1025, 1029, 1029, 1095, 1119, 1182, 1238], "ζ = 1/4*": [41, 44, 69, 84, 86, 130, 131, 166, 192, 198, 223, 231, 232, 272, 278, 282, 293, 323, 359, 365, 386, 404, 432, 452, 469, 476, 572, 575, 585, 587, 617, 621, 670, 673, 1008, 1019, 1025, 1028, 1096, 1113, 1199, 1237], "ζ = 1/2": [69, 69, 78, 78, 139, 139, 160, 160, 180, 180, 230, 230, 254, 254, 280, 280, 315, 315, 360, 360, 400, 400, 431, 431, 476, 476, 578, 578, 581, 581, 621, 621, 672, 672, 1011, 1011, 1026, 1026, 1103, 1103, 1225, 1225]}, "(ζ, ζ, 0)": {"ζ = 0": [0, 0, 0, 43, 88, 88, 122, 161, 212, 213, 213, 222, 230, 277, 279, 280, 280, 324, 359, 377, 383, 383, 452, 460, 464, 472, 571, 573, 589, 589, 612, 620, 670, 673, 1007, 1025, 1029, 1029, 1095, 1119, 1182, 1238], "ζ = 1/4*": [61, 83, 89, 102, 116, 135, 140, 167, 185, 190, 212, 216, 251, 275, 280, 284, 300, 326, 352, 357, 399, 411, 435, 448, 473, 480, 564, 580, 581, 586, 613, 620, 671, 674, 1007, 1013, 1024, 1027, 1097, 1108, 1216, 1244], "ζ = 1/2": [101, 101, 122, 122, 158, 158, 165, 165, 177, 177, 204, 204, 278, 278, 284, 284, 322, 322, 346, 346, 419, 419, 437, 437, 485, 485, 559, 559, 586, 586, 619, 619, 674, 674, 1001, 1001, 1031, 1031, 1097, 1097, 1251, 1251]}, "(0, 0, ζ)": {"ζ = 0": [0, 0, 0, 43, 88, 88, 122, 161, 213, 213, 222, 222, 244, 277, 277, 279, 280, 280, 359, 359, 377, 383, 383, 460, 464, 472, 571, 571, 589, 589, 612, 639, 670, 870, 1007, 1025, 1025, 1029, 1029, 1095, 1119, 1233], "ζ = 1/4*": [53, 53, 85, 104, 104, 126, 169, 169, 182, 187, 209, 209, 253, 279, 279, 289, 289, 289, 371, 383, 383, 396, 396, 428, 441, 455, 566, 566, 581, 581, 641, 654, 809, 912, 1006, 1024, 1024, 1028, 1028, 1088, 1119, 1215], "ζ = 1/2": [56, 56, 104, 104, 116, 137, 137, 181, 181, 185, 210, 228, 268, 284, 284, 300, 300, 300, 365, 394, 394, 398, 405, 405, 415, 449, 562, 562, 577, 577, 662, 672, 877, 936, 1010, 1021, 1021, 1022, 1022, 1084, 1122, 1199]}}, "density_of_states": {"bin_width_cm-1": 100, "percent_of_modes": [5, 18, 16, 12, 11, 10, 6, 1, 2, 0, 14, 3, 2]}, "mean_frequency_cm-1": 491, "mean_frequency_by_element_cm-1": {"Ta": 190, "P": 661, "O": 517}, "debye_temperature_of_the_mean_frequency_K": 942, "widest_gap_cm-1": 66, "branch_groups": [{"branches": 18, "range_cm-1": [0, 338], "kinetic_energy_percent": {"O": 63, "Ta": 30}}, {"branches": 8, "range_cm-1": [346, 485], "kinetic_energy_percent": {"O": 94}}, {"branches": 4, "range_cm-1": [551, 589], "kinetic_energy_percent": {"O": 53, "P": 44}}, {"branches": 4, "range_cm-1": [612, 936], "kinetic_energy_percent": {"O": 79, "P": 17}}, {"branches": 8, "range_cm-1": [1000, 1251], "kinetic_energy_percent": {"O": 74, "P": 26}}], "zero_point_energy_meV_per_atom": 91.3, "vibrational_free_energy_meV_per_atom": {"50 K": 91, "100 K": 90, "200 K": 83, "298 K": 69, "600 K": -4, "1000 K": -151}, "vibrational_entropy_J_per_K_mol_atoms": {"50 K": 0.9, "100 K": 3.8, "200 K": 10.3, "298 K": 16.1, "600 K": 29.5, "1000 K": 41.0}, "isochoric_heat_capacity_J_per_K_mol_atoms": {"50 K": 2.3, "100 K": 6.4, "200 K": 12.6, "298 K": 16.3, "600 K": 21.5, "1000 K": 23.5}, "isochoric_specific_heat_at_298_K_J_per_g_K": 0.391, "mean_on_site_force_constant_N_per_m": {"Ta": 603, "P": 1006, "O": 355}, "rms_displacement_along_one_axis_at_298_K_Å": {"Ta": 0.054, "P": 0.062, "O": 0.09}, "rms_displacement_along_one_axis_at_0_K_Å": {"Ta": 0.026, "P": 0.037, "O": 0.057}, "rms_displacement_by_axis_at_298_K_Å": {"Ta": {"c": 0.051, "perpendicular to c": 0.055}, "P": {"c": 0.067, "perpendicular to c": 0.058}, "O": {"c": 0.085, "perpendicular to c": 0.092}}}, "ground_state": {"method": "r²SCAN", "program": "dft", "energy_above_hull_meV_per_atom": 20, "magnetic_order": "none"}, "notes_on_the_results": {"notes": ["The zone's boundary is listed only where a wave doubles the cell. The softest mode there has 55% of its kinetic energy on Ta, 32% on O and 14% on P, and moves the atoms mostly perpendicular to c.", "The remaining notes are on the crystal's structure and ground state.", "The crystal lies 20 meV per atom above another structure of this formula, one from the Materials Project in space group Pnma."]}, "run_times": {"this_property": ["r²SCAN single point, 13 runs (14 atoms, 64 k-points): 9 to 17 s each on 4 vCPUs (AMD EPYC), summing to 3.1 min.", "r²SCAN single point, 61 runs: from 9 s (28 atoms, 32 k-points) to 25 s (56 atoms, 16 k-points) on 16 vCPUs (AMD EPYC), summing to 15 min.", "r²SCAN DFPT permittivity and Born charges with their ground state (14 atoms, 54 k-points, further k-points of its own for the field's response): 13 s on 16 vCPUs (AMD EPYC).", "phonopy, phonon spectrum and thermal properties from given force constants (14 atoms): 4 s on 4 vCPUs (AMD EPYC).", "phonopy, phonon density of states from given force constants (14 atoms): 3 s on 4 vCPUs (AMD EPYC).", "phonopy, phonon dispersion from given force constants (14 atoms): 2 s on 4 vCPUs (AMD EPYC).", "Together these used 4.2 vCPU-hours."]}}